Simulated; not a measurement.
{"formula": "ScHf4Zn5", "space_group": "P4/mmm", "property": "orbital make-up of the electronic states", "method": {"name": "r²SCAN, with Löwdin's projections of the states", "program": "our DFT code", "known_error": "In our tests on 61 crystals, our DFT code and VASP agreed within 0.05 eV on a centre and 1 point on a share nine times in ten, but another choice of orbitals often changes a share by 10 to 60% of itself, and typically moves a centre by 0.1 eV, or by 0.3 for an early metal's d and 0.7 for a metal's p."}, "notes": ["Our DFT code projects the states on free atoms' orbitals, made orthogonal by Löwdin's method, and our own script averages over energy, so counts and shares are approximate.", "A shell's centre is the mean energy of the middle 80% of its filled states, over all its element's atoms, and its marks are the means around their 10% and 90% points. Its count includes its share of the bonds, so a formally empty shell has one too.", "In our tests against measurement (in arXiv:1505.05245 and arXiv:2007.11150), r²SCAN put the d states of Zn and Cd 1.6 to 3.2 eV too high.", "Energies are from the Fermi level, and states are counted down to −17 eV. A shell may have gaps between its marks, so its centre is a mean and needn't be a level. Weight in a distant band can pull a mark far out, and the centre too.", "Densities of states are of both spins, and are converged to about 5%, except beside narrow peaks and in dips. Those at the Fermi level are averaged over about 0.1 eV, so beside a steep edge they take in its tail.", "The rest of the states lies in shells that aren't named, such as most elements' outer s, or in no orbital, as between the atoms. Most metals' empty p shells aren't projected on, so their neighbours' counts and shares take in part of that weight.", "The d shell of Sc is wide enough to take in part of the neighbours' states, so its weight in the filled states and at the Fermi level can be too high.", "These states are calculated without spin–orbit coupling, which would split Hf 5d."], "structure": {"cell": {"a": 3.284, "c": 16.478}, "sites": [["Sc", "1a", 0, 0, 0], ["Hf", "2g", 0, 0, 0.2015], ["Hf", "2g", 0, 0, 0.4007], ["Zn", "1d", 0.5, 0.5, 0.5], ["Zn", "2h", 0.5, 0.5, 0.1015], ["Zn", "2h", 0.5, 0.5, 0.3013]], "relaxed_in": "r²SCAN", "starting_structure": "a calculated one from the Alexandria database"}, "values": {"filled_shells": {"Sc 3d": {"electrons_per_atom": 2.2, "centre_eV": -1.53, "lower_mark_eV": -4.8, "upper_mark_eV": -0.2}, "Hf 5d": {"electrons_per_atom": 3.6, "centre_eV": -1.94, "lower_mark_eV": -5.5, "upper_mark_eV": -0.3}, "Zn 3d": {"electrons_per_atom": 9.9, "centre_eV": -7.35, "lower_mark_eV": -7.6, "upper_mark_eV": -7.1}}, "states_at_the_fermi_level_per_eV_per_atom": 0.47, "mean_states_per_eV_per_atom_in_ranges_from_the_fermi_level": {"−1.5 to 0 eV": 0.69, "−0.3 to 0 eV": 0.65, "0 to 0.3 eV": 0.33, "0 to 1.5 eV": 0.6}, "shares_at_the_fermi_level_percent": {"Hf 5d": 61, "Sc 3d": 22, "Zn 3d": 1, "the rest": 16}, "states_at_the_fermi_level_per_eV_per_atom_of_its_element": {"Sc 3d": 1.02, "Hf 5d": 0.71, "Zn 3d": 0.013}}, "ground_state": {"method": "r²SCAN", "program": "our DFT code", "energy_above_hull_meV_per_atom": 16, "magnetic_order": "none"}, "notes_on_the_results": {"notes": ["Within 1.5 eV of the Fermi level the density of states, per eV and atom and averaged over about 0.1 eV, is highest (0.99) at −0.65 eV. It stays above half of that from −1.08 to −0.03 eV. Within 1.5 eV of the Fermi level it is lowest (0.23) at +0.25 eV."]}, "run_times": {"this_property": ["Our DFT code, r²SCAN single point with density of states (10 atoms, 363 k-points, 1,600-point k-mesh for the density of states): 20 s on 16 vCPUs (AMD EPYC)."]}}